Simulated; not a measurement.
{"formula": "Ba6Mg5Zn", "space_group": "Cmmm", "property": "plasma frequency and Fermi velocity", "method": {"name": "r²SCAN", "program": "The DFT code and BoltzTraP2 26.3.1", "known_error": "In our tests on 28 metals, its plasma frequencies missed the measured ones by 13% in the median and were mostly too high, most of all in the magnets Fe and FeSn, at 1.7 and 2.6 times the measured."}, "notes": ["BoltzTraP2 interpolated the bands from 3531 irreducible k-points. The sums over the Fermi surface are at 300 K, without spin–orbit coupling. The plasma frequency is Drude's, unscreened. All electrons are taken to have one mean free path λ, which isn't calculated. Correlations that make electrons heavier are left out."], "values": {"plasma_frequency_eV": 3.44, "rms_fermi_velocity_1e5_m_per_s": 4.94, "resistivity_times_mean_free_path_1e-16_ohm_m2": 21.2, "lowest_plasma_frequency_eV": 3.07, "highest_plasma_frequency_eV": 3.71, "resistivity_times_mean_free_path_along_best_axis_1e-16_ohm_m2": 18.2, "resistivity_times_mean_free_path_along_worst_axis_1e-16_ohm_m2": 26.3}, "structure": {"cell": {"a": 6.093, "b": 18.324, "c": 8.71}, "sites": [["Ba", "4k", 0, 0, 0.2634], ["Ba", "8n", 0, 0.3399, 0.2564], ["Mg", "2b", 0.5, 0, 0], ["Mg", "4i", 0, 0.1696, 0], ["Mg", "4j", 0, 0.1762, 0.5], ["Zn", "2c", 0.5, 0, 0.5]], "relaxed_in": "r²SCAN", "starting_structure": "a calculated one from the Alexandria database"}, "ground_state": {"method": "r²SCAN", "program": "dft", "energy_above_hull_meV_per_atom": 37, "magnetic_order": "none"}, "notes_on_the_results": {"notes": ["The plasma frequency is 3.71 eV along a, 3.52 along b and 3.07 along c, with a root mean square of 3.44. On their own k-mesh, these sums have 0.75 states per eV and atom at the Fermi level.", "The resistivity times λ is 18.2 × 10⁻¹⁶ Ω m² along a, 20.6 along b and 26.3 along c, with a harmonic mean of 21.2."]}, "run_times": {"this_property": ["r²SCAN single point with band energies, 12 runs (12 atoms, 120 k-points): from 12 s (bands at 37 k-points) to 95 s (bands at 1,766 k-points) on 16 vCPUs (AMD EPYC), summing to 8.2 min.", "BoltzTraP2, band interpolation and Boltzmann transport, 5 runs (12 atoms, 10 bands): from 3 s (37 irreducible k-points) to 16 s (1,296 irreducible k-points) on 4 vCPUs, summing to 32 s.", "BoltzTraP2, band interpolation and Boltzmann transport (12 atoms, 10 bands, 3,531 irreducible k-points): 47 s on 32 vCPUs (AMD EPYC).", "Together these used 2.6 vCPU-hours."]}}